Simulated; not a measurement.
{"formula": "GaAl7O12", "space_group": "R-3", "property": "Seebeck coefficient against doping and temperature", "of": {"carriers": "holes"}, "method": {"name": "Boltzmann equation at a constant relaxation time, on HSE06's bands with spin–orbit coupling, as our own script fitted them to its levels and r²SCAN's", "program": "The DFT code and BoltzTraP2 26.3.1"}, "notes": ["BoltzTraP2 interpolated the bands from 108 k-points that symmetry leaves distinct, and misses further points near the edges by about 2 meV.", "Each mass is that of one parabolic band with as many holes and the same conductivity or Seebeck coefficient.", "The values without an axis are for grains of all orientations side by side.", "While one sign of carrier conducts, the coefficient depends on how the relaxation time changes with energy, and not on its length. The second set of values has scattering in proportion to the density of states, which in doped crystals missed measurements by more, nearly always falling short, and sometimes had the wrong sign.", "Doping only moves the Fermi level in the static crystal's bands, which is crude at 10²¹ per cm³. Phonon drag and polarons are left out, and whether the crystal can be so doped or so heated isn't calculated.", "The remaining notes are on the crystal's structure and ground state.", "The gap in r²SCAN is typically 20 to 30% too narrow, by our tests."], "caution": "Some of these results are doubtful; see the notes after them.", "values": {"net_doping_per_cm3": [1e+18, 1e+19, 1e+20, 1e+21], "seebeck_coefficient_microvolt_per_K": {"300 K": [744, 546, 348, 155], "600 K": [803, 605, 406, 208], "900 K": [840, 642, 444, 246]}, "seebeck_coefficient_with_scattering_by_density_of_states_microvolt_per_K": {"300 K": [711, 513, 316, 127], "600 K": [778, 580, 382, 185], "900 K": [816, 618, 419, 222]}, "seebeck_coefficient_by_axis_microvolt_per_K": {"a": {"300 K": [739, 540, 343, 150], "600 K": [799, 601, 403, 205], "900 K": [838, 640, 442, 244]}, "c": {"300 K": [753, 554, 356, 161], "600 K": [808, 610, 411, 213], "900 K": [843, 644, 446, 248]}}, "conductivity_over_relaxation_time_1e18_per_ohm_m_s": {"300 K": [0.0067, 0.066, 0.66, 5.9], "600 K": [0.0045, 0.045, 0.45, 4.2], "900 K": [0.0033, 0.033, 0.33, 3.1]}, "conductivity_over_relaxation_time_by_axis_1e18_per_ohm_m_s": {"a": {"300 K": [0.006, 0.06, 0.59, 5.1], "600 K": [0.0039, 0.039, 0.39, 3.6], "900 K": [0.0028, 0.028, 0.28, 2.6]}, "c": {"300 K": [0.008, 0.08, 0.8, 7.4], "600 K": [0.0058, 0.058, 0.57, 5.4], "900 K": [0.0043, 0.043, 0.43, 4.1]}}, "fermi_level_below_the_valence_band_top_eV": {"300 K": [-0.17, -0.11, -0.05, 0.02], "600 K": [-0.39, -0.27, -0.15, -0.03], "900 K": [-0.63, -0.46, -0.28, -0.09]}, "conductivity_mass_in_electron_masses": {"300 K": [4.2, 4.2, 4.3, 4.8], "600 K": [6.2, 6.2, 6.3, 6.8], "900 K": [8.4, 8.4, 8.5, 9.0]}, "seebeck_mass_in_electron_masses": {"300 K": [7.0, 7.0, 6.9, 6.4], "600 K": [5.5, 5.5, 5.5, 5.2], "900 K": [4.9, 4.9, 4.9, 4.7]}, "highest_power_factor_over_relaxation_time_1e10_W_per_m_K2_s": {"300 K": 14, "600 K": 18, "900 K": 19}, "doping_at_that_power_factor_per_cm3": {"300 K": 7e+20, "600 K": 1e+21, "900 K": 1e+21}, "seebeck_coefficient_at_that_power_factor_microvolt_per_K": {"300 K": 180, "600 K": 208, "900 K": 246}, "gap_of_these_bands_eV": 7.4}, "structure": {"cell": {"a": 9.575, "c": 13.056}, "sites": [["Ga", "6c", 0, 0, 0.1435], ["Al", "6c", 0, 0, 0.3511], ["Al", "18f", 0.0017, 0.5011, 0.1475], ["Al", "18f", 0.0024, 0.5004, 0.3514], ["O", "18f", 0.0005, 0.347, 0.7513], ["O", "18f", 0.0025, 0.1565, 0.2523], ["O", "18f", 0.0138, 0.179, 0.5833], ["O", "18f", 0.0139, 0.8276, 0.0815]], "relaxed_in": "r²SCAN", "starting_structure": "an ordered model of a disordered alloy, made by putting other elements into a structure from the Materials Project or the Crystallography Open Database and relaxing it with the learned potential PET-OMat"}, "ground_state": {"method": "r²SCAN", "program": "dft", "energy_above_hull_meV_per_atom": 8, "magnetic_order": "none"}, "notes_on_the_results": {"notes": ["The bands are r²SCAN's, corrected by a fit to HSE06's own levels at 36 k-points. Near the edges the fit misses a point that is left out of it by about 3 meV, on average.", "The bands have a gap of 7.40 eV, against a gap of 6.36 eV in r²SCAN with spin–orbit coupling.", "Within 0.3 eV of their top, the valence bands have maxima at Γ (one valley), at Γ (one valley, 0.04 eV lower), at Γ (one valley, 0.07 eV lower), at Γ (one valley, shared by 2 bands, 0.20 eV lower) and further off at other points. Valleys with a barrier of under 15 meV between them count as one.", "The highest power factor is sought among the dopings of 10¹⁷ to 10²¹ per cm³ that give the coefficient the carriers' own sign, and leave the Fermi level within 0.5 eV of the gap. At 600 and 900 K it is still rising at one of those limits."], "on_the_method": {"known_error": "In our only tests with gaps over 1 eV in r²SCAN, on three oxides and TiCoSb, whose gaps reach 2.2 eV, it fell short of all 14 measured coefficients, typically by a third."}}, "run_times": {"this_property": ["r²SCAN+SOC single point with band energies, 5 runs (40 atoms, 32 k-points): from 16 s (bands at 6 k-points) to 77 s (bands at 66 k-points) on 16 vCPUs (AMD EPYC), summing to 3.0 min.", "Gaussian-process model of a hybrid's correction to the bands, 3 runs: 1 to 2 s each on 4 vCPUs (AMD EPYC), summing to 5 s.", "HSE06+SOC single point with band energies, 5 runs (40 atoms, 3×3×3 k-mesh, bands at 6 k-points, light settings): 2.9 to 3.9 min each on 16 vCPUs (AMD EPYC), summing to 16 min.", "BoltzTraP2, band interpolation and Boltzmann transport (40 atoms, 21 bands, 108 irreducible k-points): 6 s on 4 vCPUs (AMD EPYC).", "BoltzTraP2, band interpolation and search for valleys (40 atoms, 21 bands, 108 irreducible k-points): 2 s on 4 vCPUs (AMD EPYC).", "Together these used 5.2 vCPU-hours."]}}